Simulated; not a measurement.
{"formula": "MgHf2Zn3", "space_group": "P4/mmm", "property": "surface energy and work function", "of": {"face": "(1 0 0)", "terminations": ["MgHf2, with 3 Zn at 1.53 Å beneath it as cut", "3 Zn, with MgHf2 at 1.53 Å beneath it as cut"]}, "method": {"name": "r²SCAN on a slab", "program": "dft", "known_error": "In our r²SCAN tests, work functions were 0.2 eV too low on average and up to 0.7 (37 faces of 16 crystals), and five elements' mean surface energies within 21% of measurement; compounds' are untested."}, "notes": ["The surface stress is rough: in our test on one face of a metal, it went from 0.8 to 1.9 N/m with the mesh and the thickness.", "The slab's two sides differ, so its energy and stress are their means, and any pair of numbers is in the order of the terminations.", "The slab is bare and stoichiometric. A learned potential (PET-OMat) chose its cut and starting positions, from which r²SCAN relaxed it, with its middle held. A reconstruction may have been missed, and no other thickness was tried.", "The values leave out spin–orbit coupling."], "structure": {"cell": {"a": 3.06, "c": 11.201}, "sites": [["Mg", "1a", 0, 0, 0], ["Hf", "2g", 0, 0, 0.3301], ["Zn", "1d", 0.5, 0.5, 0.5], ["Zn", "2h", 0.5, 0.5, 0.161]], "relaxed_in": "r²SCAN", "starting_structure": "a calculated one from the Alexandria database", "slab": {"atoms": 30, "thickness_A": 15.3, "surface_cell": {"a": 3.06, "b": 11.2, "gamma": 90.0}}}, "values": {"mean_surface_energy_J_per_m2": 1.72, "work_function_eV": [3.56, 4.23], "mean_tensile_surface_stress_averaged_over_directions_N_per_m": 1.8, "outer_atoms_move_out_from_slab_middle_A": [{"Mg": 0.12, "Hf": -0.08}, {"Zn": {"least": -0.15, "greatest": 0.09}}]}, "ground_state": {"method": "r²SCAN", "program": "dft", "energy_above_hull_meV_per_atom": 57, "magnetic_order": "none"}, "notes_on_the_results": {"notes": ["The cut breaks 23.3 Hf–Zn (2.88 Å), 11.7 Mg–Zn (2.82 Å), 8.8 Zn–Zn (3.06 Å), 5.8 Hf–Hf (3.06 Å) and 2.9 Mg–Mg (3.06 Å) bonds per nm², for the two new faces together.", "Another cut of this face gives 1.69 J/m²."]}, "run_times": {"this_property": ["The learned potential PET-OMat, first guess at the structure, which DFT may not use (6 atoms): 15 s on 4 vCPUs (AMD EPYC).", "The learned potential PET-OMat, screening and relaxations of candidate slabs, 3 runs (at most 112 atoms): from 55 s (1 face) to 3.6 min (14 faces) on 16 vCPUs, summing to 5.6 min.", "r²SCAN relaxation in a fixed cell (6 atoms, 144 k-points, cell with vacuum, 4 steps): 23 s on 4 vCPUs (Intel Xeon).", "r²SCAN relaxation in a fixed cell, 5 runs (cell with vacuum): from 53 s (30 atoms, 48 k-points, 5 steps) to 77 s (60 atoms, 24 k-points, 5 steps) on 16 vCPUs (AMD EPYC), summing to 5.2 min.", "r²SCAN single point, 4 runs (6 atoms): from 40 s (1,944 k-points) to 93 s (1,980 k-points) on 4 vCPUs (Intel Xeon), summing to 3.9 min.", "r²SCAN single point, 6 runs: from 21 s (12 atoms, 1,188 k-points) to 72 s (30 atoms, 90 k-points, cell with vacuum) on 16 vCPUs, summing to 5.4 min.", "Together these used 4.6 vCPU-hours.", "These runs were for 6 cuts of its faces together."]}}